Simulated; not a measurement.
{"formula": "Mn2Pd5Ga", "space_group": "Pbam", "property": "electric field gradients and quadrupole couplings", "method": {"name": "r²SCAN", "program": "our DFT code", "known_error": "In our tests on 74 crystals, none a known magnet or with a U, 83 quadrupole couplings lay typically 10% from the measured ones, but small ones can be far off, and in four salts with nearly degenerate d orbitals Fe's Mössbauer splittings were mostly 1.6 to 3 times too large."}, "notes": ["The gradients are for atoms at rest. Vzz is the tensor's principal value of largest size. A coupling is the size of eQVzz/h, for the isotope's tabulated quadrupole moment Q (Stone, IAEA, INDC(NDS)-0833, 2021). A site's number counts its element's sites in the structure's order.", "The gradients are those of the magnetic state, whose order, uneven filling of the orbitals or slight distortion can give a site a gradient or an asymmetry that the structure's symmetry forbids. Where it makes a site's atoms differ, the largest is given. An NQR line leaves out the hyperfine field of that order, which would split it.", "The remaining notes are on the crystal's structure and ground state.", "r²SCAN can give a metal moments that are too large, or that the real one lacks, and can choose the wrong order."], "caution": "Some of these results are doubtful; see the notes after them.", "structure": {"cell": {"a": 5.438, "b": 10.663, "c": 4.058}, "sites": [["Mn", "4g", 0.1846, 0.1383, 0], ["Pd", "2b", 0, 0, 0.5], ["Pd", "4g", 0.1925, 0.3912, 0], ["Pd", "4h", 0.0686, 0.741, 0.5], ["Ga", "2d", 0, 0.5, 0.5]], "relaxed_in": "r²SCAN", "starting_structure": "a calculated one from the Alexandria database"}, "values": {"sites": {"Mn": {"Vzz_1e21_V_per_m2": -0.85, "asymmetry": 0.86, "isotope": "55Mn", "quadrupole_coupling_size_MHz": 6.75, "highest_NQR_line_MHz": 1.82}, "Pd1": {"Vzz_1e21_V_per_m2": 4.82, "asymmetry": 0.79, "isotope": "105Pd", "quadrupole_coupling_size_MHz": 77.0, "highest_NQR_line_MHz": 21.1}, "Pd2": {"Vzz_1e21_V_per_m2": -2.48, "asymmetry": 0.89, "isotope": "105Pd", "quadrupole_coupling_size_MHz": 39.6, "highest_NQR_line_MHz": 10.7}, "Pd3": {"Vzz_1e21_V_per_m2": -4.32, "asymmetry": 0.02, "isotope": "105Pd", "quadrupole_coupling_size_MHz": 69.0, "highest_NQR_line_MHz": 20.7}, "Ga": {"Vzz_1e21_V_per_m2": 4.1, "asymmetry": 0.22, "Vzz_axis": "at 78° to its shortest bond (to Pd)", "isotope": "69Ga", "quadrupole_coupling_size_MHz": 17.0, "highest_NQR_line_MHz": 8.55}}}, "ground_state": {"method": "r²SCAN", "program": "our DFT code", "energy_above_hull_meV_per_atom": 0, "magnetic_order": "ferromagnetic"}, "notes_on_the_results": {"notes": ["By Löwdin's projections, Ga's p orbital along the axis of Vzz holds 0.81 electrons, and the two across it 0.84 each on average. These counts move charge from anions to cations, so they compare only between sites with like neighbours, and to about 0.03 electron. In our tests an imbalance of under 0.2 electron followed the gradient poorly.", "The gradient at Pd1, Pd2 and Pd3 is what is left of large parts that cancel. In our repeats of gradients over 0.3 × 10²¹ V/m² that passed our other checks, our DFT code's and VASP's sizes differed by over a quarter at 3 of 36 sites of Pd and 12 of 55 of Pt.", "At Mn, Pd1, Pd2 and Pd3, a coarser mesh of k-points may change the gradient by up to a quarter, or by 0.04 × 10²¹ V/m² where it is small.", "Where the asymmetry is near 1, Vzz's sign and axis say little."]}, "run_times": {"this_property": ["Our DFT code, r²SCAN single point with electric field gradients, 2 runs (16 atoms, spin-polarised): 90 s (378 k-points) and 95 s (780 k-points) on 16 vCPUs (Intel Xeon).", "Our DFT code, r²SCAN single point (16 atoms, 360 k-points, spin-polarised): 1.9 min on 16 vCPUs (Intel Xeon).", "Together these used 79 vCPU-minutes."]}}